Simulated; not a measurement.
{"formula": "Fe2SiS4", "space_group": "Pnma", "property": "band gap and magnetic moments under pressure", "method": {"name": "r²SCAN, from cells of slightly less and more volume with the shape and atoms relaxed, at 0 K", "program": "dft", "known_error": "In our tests of r²SCAN on nine mostly stiff crystals without moments, the gap's dE/d ln V was on average 1.0 eV from the measured one and its dE/dP 7 meV per GPa, though a soft crystal's error per GPa can be many times that, and those tests say nothing of a magnet's slopes."}, "notes": ["The remaining notes are on the crystal's structure and ground state.", "r²SCAN's large moments can open a gap in a chalcogenide or pnictide of Fe, Co or Ni that is really a metal, as FeSe is, though a real gap may also be over twice as wide.", "r²SCAN can choose the wrong magnetic order, or give one to a crystal that really has none."], "caution": "Some of these results are doubtful; see the notes after them.", "values": {"gap_slope_with_pressure_meV_per_GPa": -24.3, "gap_slope_with_log_volume_eV": 1.69, "least_direct_gap_slope_with_log_volume_eV": 0.99, "log_moment_slope_with_log_volume": 0.22, "hydrostatic_bulk_modulus_GPa": 69.5}, "structure": {"cell": {"a": 12.31, "b": 7.134, "c": 5.802}, "sites": [["Fe", "4a", 0, 0, 0], ["Fe", "4c", 0.2283, 0.25, 0.4886], ["Si", "4c", 0.4122, 0.25, 0.9092], ["S", "4c", 0.0717, 0.25, 0.7396], ["S", "4c", 0.4083, 0.25, 0.2741], ["S", "8d", 0.1661, 0.5144, 0.2518]], "relaxed_in": "r²SCAN", "starting_structure": "a measured one from the Crystallography Open Database"}, "ground_state": {"method": "r²SCAN", "program": "dft", "energy_above_hull_meV_per_atom": 37, "band_gap_eV": 0.44, "magnetic_order": "antiferromagnetic"}, "notes_on_the_results": {"notes": ["With 2% less and more volume (steps of 0.02 in ln V), and the shape and atoms relaxed, in the same magnetic order, the pressure changes by +1.45 and −1.34 GPa, which is a bulk modulus of 69.5 GPa. Each 1% of volume changes a by 0.38%, b by 0.38% and c by 0.24%.", "The r²SCAN gap changes by −33 meV when squeezed and by +35 meV when stretched, so dE/d ln V is 1.69 eV and dE/dP is −24.3 meV per GPa.", "The least direct gap changes by −19 meV when squeezed and by +21 meV when stretched, so its dE/d ln V is 0.99 eV and its dE/dP is −14.2 meV per GPa.", "The integral of the spin density's size, which is 1.08 μB per atom, changes by −0.46% when squeezed and by +0.41% when stretched, so d ln m/d ln V is 0.22.", "A slope of under 1 eV in the volume is within the method's error, so even its sign is unsure.", "The remaining notes are on the crystal's structure and ground state.", "Learned potentials relaxed some other structures of this formula and put them higher, and DFT didn't calculate them, so one may still be lower."]}, "run_times": {"this_property": ["r²SCAN relaxation in a fixed cell, 6 runs (28 atoms, 80 k-points, spin-polarised): from 60 s (1 step) to 2.7 min (4 steps) on 16 vCPUs (AMD EPYC), summing to 10 min.", "r²SCAN single point with band energies, 3 runs (28 atoms, 80 k-points, bands at 30 k-points, spin-polarised): 47 to 55 s each on 16 vCPUs (AMD EPYC), summing to 2.5 min.", "Together these used 3.4 vCPU-hours."]}}